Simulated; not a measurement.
{"formula": "AgMgUS4", "space_group": "Imma", "property": "band gap", "method": {"name": "HSE06, without phonons or spin–orbit coupling", "program": "dft", "known_error": "We have no test on such magnets, and in our tests on four magnetic dioxides of actinides HSE06 missed the measured gap by 0.3 eV on average."}, "notes": ["Whether the gap is direct is judged in the zone of the magnetic cell, which is twice as large as the crystal's primitive cell and folds its bands.", "Spin–orbit coupling, which is left out, splits a partly filled f shell, and may change this gap markedly.", "The remaining notes are on the crystal's structure and ground state.", "A partly filled 5f shell has several states in r²SCAN, and a calculation can end in one that is up to 0.1 eV per atom above the lowest, with another gap and another ranking of the magnetic orders.", "The ground state's moments on uranium are the spins alone, without the orbital moments that spin–orbit coupling brings. The real moments on uranium, and their order, may be quite different, or they may vanish.", "r²SCAN puts the filled 5f levels of uranium too high and the empty ones too low, so the real gap may be much wider than r²SCAN's.", "r²SCAN can choose the wrong magnetic order, or give one to a crystal that really has none."], "caution": "The crystal's structure or ground state is in some doubt; see the notes after the results.", "values": {"band_gap_eV": 1.87, "gap_type": "indirect, but nearly direct", "least_direct_gap_eV": 1.88, "band_gap_with_spin_orbit_eV": null}, "structure": {"cell": {"a": 7.583, "b": 8.106, "c": 10.456}, "sites": [["Ag", "4e", 0, 0.25, 0.6588], ["Mg", "4c", 0.25, 0.25, 0.25], ["U", "4a", 0, 0, 0], ["S", "8h", 0, 0.0333, 0.2453], ["S", "8i", 0.2292, 0.25, 0.9971]], "relaxed_in": "r²SCAN", "starting_structure": "a calculated one from the Alexandria database"}, "ground_state": {"method": "r²SCAN", "program": "dft", "energy_above_hull_meV_per_atom": 5, "band_gap_eV": 0.97, "band_gap_with_spin_orbit_eV": 0.85, "magnetic_order": "antiferromagnetic"}, "notes_on_the_results": {"notes": ["HSE06 with spin–orbit coupling isn't set up here for magnets. The change that the coupling makes in r²SCAN would leave a gap of 1.75 eV, but what it does to this partly filled shell there needn't hold in HSE06.", "The remaining notes are on the crystal's structure and ground state.", "The ground state's band edges weren't searched for again with spin–orbit coupling, so its gap with that may be too wide."]}, "run_times": {"this_property": ["HSE06 single point with band energies, 2 runs (28 atoms, 18 k-points, bands at 7 k-points, spin-polarised): 10 to 12 min each on 32 vCPUs.", "PBEsol+U single point, 2 runs (28 atoms, 4 k-points, spin-polarised): 19 to 42 s each on 4 vCPUs (AMD EPYC).", "PBEsol+U search for the lowest filling of the orbitals (28 atoms, 4 k-points, spin-polarised, light settings): 30 s on 4 vCPUs (AMD EPYC).", "Together these used 12 vCPU-hours."]}}